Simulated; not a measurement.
{"formula": "BaCu2Al3", "space_group": "Cmcm", "property": "relaxed structure and formation energy", "method": {"name": "r²SCAN", "program": "dft", "known_error": "On alloys and other crystals with few anions or none in our tests, it missed measured formation enthalpies by 0.05 eV per atom and volumes by 1.5% on average. Its competing phases and elements may have used one too. Put on one zero, their energies agreed within 0.13 meV per atom in nine of ten, but about one magnetic run in fifty ended in another state."}, "notes": ["A learned potential took the relaxation's first steps, and DFT finished it. No distortion of lower symmetry was looked for, except any that an order of spins or orbitals brings, so the crystal may be unstable against one.", "The hull is built from a list of measured and predicted phases of these elements, in the same method. Most of those were relaxed by a learned potential and then loosely by DFT, which in a few left the potential's cell as it was.", "In our tests the cohesive energies of 22 transition metals missed by 0.4 eV per atom on average, and a compound carries its elements' errors in proportion.", "The states at the Fermi level are averaged over about 0.1 eV.", "A label such as Al1 counts that element's sites, in the structure's order.", "The formation energy is relative to bcc Ba, fcc Cu and fcc Al.", "Our list of phases has no other structure of this formula, so none was compared."], "structure": {"cell": {"a": 10.898, "b": 8.097, "c": 5.183}, "sites": [["Ba", "4c", 0, 0.1479, 0.25], ["Cu", "8e", 0.3027, 0, 0], ["Al", "4c", 0, 0.5739, 0.25], ["Al", "8g", 0.202, 0.7709, 0.25]], "relaxed_in": "r²SCAN", "before_relaxation": {"source": "a calculated one from the Open Quantum Materials Database", "space_group": "Cmcm", "cell": {"a": 10.897, "b": 8.162, "c": 5.213}, "sites": [["Ba", "4c", 0, 0.1514, 0.25], ["Cu", "8e", 0.3014, 0, 0], ["Al", "4c", 0, 0.5728, 0.25], ["Al", "8g", 0.2008, 0.7718, 0.25]]}}, "values": {"formation_energy_eV_per_atom": -0.336, "energy_above_hull_meV_per_atom": 0, "cohesive_energy_eV_per_atom": 3.77, "band_gap_eV": 0.0, "states_at_fermi_level_per_eV_per_atom": 0.21, "unenhanced_sommerfeld_coefficient_mJ_per_K2_per_mol_of_atoms": 0.5, "density_g_per_cm3": 5.02, "volume_Å3_per_atom": 19.06, "magnetic_order": "none", "dimensions_of_bonding": 3, "is_polar": false, "nearest_neighbours_Å": {"Cu–Al": 2.51, "Ba–Al": 3.4}, "neighbours": {"Ba": "11 Al at 3.40 to 3.76 Å, 2 Ba at 3.53 Å and 8 Cu (4 at 3.74 and 4 at 3.80 Å)", "Cu": "6 Al (2 at 2.51, 2 at 2.55 and 2 at 2.58 Å), 2 Cu at 2.59 Å and 4 Ba (2 at 3.74 and 2 at 3.80 Å)", "Al1": "4 Cu at 2.58 Å, 4 Al (2 at 2.72 and 2 at 2.85 Å) and 3 Ba (2 at 3.43 and 1 at 3.45 Å)", "Al2": "4 Cu (2 at 2.51 and 2 at 2.55 Å), 3 Al (1 at 2.72 and 2 at 2.81 Å) and 4 Ba (1 at 3.40, 2 at 3.46 and 1 at 3.76 Å)"}, "lowest_mixture_of_other_formulas": [{"formula": "BaCuAl2", "space_group": "Cmcm", "share_of_atoms": 0.522, "formation_energy_eV_per_atom": -0.318, "structure_is_by_analogy": true}, {"formula": "BaCu2Al5", "space_group": "Immm", "share_of_atoms": 0.29, "formation_energy_eV_per_atom": -0.298, "structure_is_from": "Alexandria"}, {"formula": "Cu9Al4", "space_group": "P-43m", "share_of_atoms": 0.188, "formation_energy_eV_per_atom": -0.23, "structure_is_from": "the Materials Project"}], "energy_above_that_mixture_meV_per_atom": -40}, "notes_on_the_results": {"notes": ["The relaxed crystal is itself among the listed phases, one from OQMD.", "No lower state came from starting with parallel spins.", "Its electrons could fill whole bands, but these overlap the next by at least 1.04 eV."]}, "run_times": {"relaxation_and_ground_state": ["The learned potential PET-MAD, first guess at the structure, which DFT may not use (12 atoms): 13 s on 4 vCPUs (AMD EPYC).", "r²SCAN single point, 5 runs (12 atoms): from 11 s (180 k-points, light settings) to 27 s (360 k-points) on 4 vCPUs (AMD EPYC), summing to 92 s.", "r²SCAN relaxation, 2 runs (12 atoms): 11 s (192 k-points, 5 steps) and 15 s (360 k-points, 3 steps) on 16 vCPUs (AMD EPYC).", "r²SCAN single point with band energies (12 atoms, 192 k-points, bands at 180 k-points): 21 s on 16 vCPUs (AMD EPYC).", "Together these used 20 vCPU-minutes."]}}